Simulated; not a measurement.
{"formula": "Ag4NiF7", "space_group": "P-1", "property": "orbital make-up of the electronic states", "method": {"name": "r²SCAN+U (U = 2.4 eV on Ni), with Löwdin's projections of the states", "program": "our DFT code", "known_error": "In our tests on eleven compounds of Cr to Ni, VASP's U, which acts on other orbitals than our DFT code's, gave the d states 1 to 9 points more of the valence edge, in one made the lowest empty state another band's, and moved the d states' centre up by up to 0.4 eV and the anion's p down by up to 0.6 in the five where those were compared, while another choice of orbitals often changes a share by 10 to 60% of itself."}, "notes": ["Our DFT code projects the states on free atoms' orbitals, made orthogonal by Löwdin's method, and our own script averages over energy, so counts and shares are approximate.", "A shell's centre is the mean energy of the middle 80% of its filled states, over all its element's atoms, and its marks are the means around their 10% and 90% points. Its count includes its share of the bonds, so a formally empty shell has one too.", "What a shell has below the lowest energy that is counted, as in the 2s bands of N, O and F, is left out, so its count can be short.", "Energies are from the Fermi level, and states are counted down to −12 eV. A shell may have gaps between its marks, so its centre is a mean and needn't be a level. Weight in a distant band can pull a mark far out, and the centre too.", "The U lowers the filled states of the shell that it acts on and raises the empty ones, so these figures depend on its size.", "Densities of states are of both spins, and are converged to about 5%, except beside narrow peaks and in dips. Those at the Fermi level are averaged over about 0.1 eV, so beside a steep edge they take in its tail.", "The rest of the states lies in shells that aren't named, such as most elements' outer s, or in no orbital, as between the atoms. Most metals' empty p shells aren't projected on, so their neighbours' counts and shares take in part of that weight.", "The remaining notes are on the crystal's structure and ground state.", "r²SCAN+U can choose the wrong magnetic order, or give one to a crystal that really has none."], "caution": "The crystal's structure or ground state is in some doubt; see the notes after the results.", "structure": {"cell": {"a": 3.868, "b": 5.321, "c": 8.202, "alpha": 74.99, "beta": 80.71, "gamma": 86.68}, "sites": [["Ag", "2i", 0.2637, 0.8289, 0.3873], ["Ag", "2i", 0.4725, 0.4017, 0.18], ["Ni", "1a", 0, 0, 0], ["F", "1d", 0.5, 0, 0], ["F", "2i", 0.0094, 0.365, 0.859], ["F", "2i", 0.092, 0.8951, 0.7765], ["F", "2i", 0.29, 0.2955, 0.477]], "relaxed_in": "r²SCAN+U (U = 2.4 eV on Ni)", "starting_structure": "a calculated one from the Alexandria database"}, "values": {"filled_shells": {"Ag 4d": {"electrons_per_atom": 9.7, "centre_eV": -1.73, "lower_mark_eV": -3.9, "upper_mark_eV": -0.6}, "Ni 3d": {"electrons_per_atom": 8.1, "centre_eV": -2.4, "lower_mark_eV": -5.7, "upper_mark_eV": -1.0}, "F 2p": {"electrons_per_atom": 5.7, "centre_eV": -3.85, "lower_mark_eV": -5.5, "upper_mark_eV": -1.2}}, "states_at_the_fermi_level_per_eV_per_atom": 0.45, "mean_states_per_eV_per_atom_in_ranges_from_the_fermi_level": {"−1.5 to 0 eV": 1.39, "−0.3 to 0 eV": 0.54, "0 to 0.3 eV": 0.28, "0 to 1.5 eV": 0.056}, "shares_at_the_fermi_level_percent": {"Ag 4d": 64, "F 2p": 32, "Ni 3d": 2, "the rest": 2}, "states_at_the_fermi_level_per_eV_per_atom_of_its_element": {"Ag 4d": 0.86, "Ni 3d": 0.087, "F 2p": 0.25}}, "ground_state": {"method": "r²SCAN+U", "program": "our DFT code", "energy_above_hull_meV_per_atom": 39, "magnetic_order": "antiferromagnetic"}, "notes_on_the_results": {"notes": ["Within 1.5 eV of the Fermi level the density of states, per eV and atom and averaged over about 0.1 eV, is highest (2.58) at −1.45 eV. It stays above half of that from −2.33 to −0.83 eV, which reaches beyond those 1.5 eV. Unaveraged, it is under 0.002, as in a gap or a very light band, from about +0.28 to +1.68 eV.", "The remaining notes are on the crystal's structure and ground state.", "The crystal's relaxation began in space group C2/m with 12 atoms in the primitive cell, and didn't keep that symmetry.", "Against the structure on which the magnetic orders were first compared, the lowest one's relaxation strains the crystal by up to 6.5% and shifts atoms by up to 0.24 Å.", "The electrons with a U may settle in several states, and this is the lowest that a search found in this cell.", "The ground state's Fermi level lies about 0.2 eV below a gap of about 1.4 eV, with 2 holes between them for every 24 atoms.", "The crystal comes out as a metal with its U, which suits insulators: a U favours moments, and an order of charges or orbitals that would open a gap can be missed."]}, "run_times": {"this_property": ["Our DFT code, r²SCAN+U single point with density of states (24 atoms, 175 k-points, 1,053-point k-mesh for the density of states, spin-polarised): 3.4 min on 16 vCPUs (AMD EPYC)."]}}